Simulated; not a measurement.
{"formula": "FeRuO4", "space_group": "P2_1/c", "property": "a calculation that gave no result", "of": {"calculation": "magnetocrystalline anisotropy", "settings": {"functional": "r2SCAN", "self-consistent": false}}, "method": {"name": "magnetocrystalline anisotropy, for the crystal as relaxed in r²SCAN+U (U = 2.5 eV on Fe)", "program": "dft"}, "notes": ["The remaining notes are on the crystal's structure and ground state.", "r²SCAN+U can choose the wrong magnetic order, or give one to a crystal that really has none."], "caution": "The crystal's structure or ground state is in some doubt; see the notes after the results.", "structure": {"cell": {"a": 5.486, "b": 4.571, "c": 5.484, "beta": 113.27}, "sites": [["Fe", "2a", 0, 0, 0], ["Ru", "2d", 0.5, 0, 0.5], ["O", "4e", 0.1616, 0.1924, 0.3592], ["O", "4e", 0.3539, 0.7064, 0.6623]], "relaxed_in": "r²SCAN+U (U = 2.5 eV on Fe)", "starting_structure": "a calculated one from the Alexandria database"}, "ground_state": {"method": "r²SCAN+U", "program": "dft", "energy_above_hull_meV_per_atom": 0, "magnetic_order": "antiferromagnetic"}, "notes_on_the_results": {"notes": ["The anisotropy is not settled, since the spins' response to spin–orbit coupling comes out unstable. An unstable response may be the method's fault, or the calculated collinear order may be no minimum.", "The remaining notes are on the crystal's structure and ground state.", "The crystal has moments on Ru, which has no U, and in our tests on such compounds the gap in r²SCAN+U was typically a third of HSE06's.", "The ground state leaves out spin–orbit coupling, which is strong on Ru, and can change or remove the moments, and with them the order and any gap."]}, "run_times": {"this_calculation": ["r²SCAN single point with force-theorem magnetic anisotropy, stopped by an error, 3 runs (12 atoms, 126 k-points, spin-polarised): 37 to 90 s each on 16 vCPUs, summing to 3.4 min."]}}